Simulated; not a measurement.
{"formula": "Cr2CoB2", "space_group": "P4/mbm", "property": "Bader charges", "method": {"name": "r²SCAN, with Bader's analysis of the density", "program": "our DFT code", "known_error": "In our tests on over 100 crystals, our DFT code's and VASP's mean charges of an element differed by 0.01 e in the median, and by about 0.3 e at most, in perchlorates, where our DFT code's match a calculation with all the electrons."}, "notes": ["A Bader charge is not an oxidation state: in a salt it's usually smaller, and in an alloy it also counts how the atoms share the space.", "Our own script averages the atoms' charges, and gives any maximum of the density on a bond between two like atoms of a non-metal or metalloid to those atoms.", "Electrons between the atoms, as in an electride, count as an atom's unless the density has a maximum there.", "The remaining notes are on the crystal's structure and ground state.", "r²SCAN puts the magnetic metals Cr, Fe and Co too low in energy beside many of their compounds, so one that has been made can seem unstable, most of all where that element is among its competing phases.", "r²SCAN can give a metal moments that are too large, or that the real one lacks, and can choose the wrong order."], "values": {"mean_charges_e": {"Cr": 0.93, "Co": -0.05, "B": -0.9}, "mean_basin_volumes_Å3": {"Cr": 8.6, "Co": 10.4, "B": 8.6}}, "structure": {"cell": {"a": 5.488, "c": 2.973}, "sites": [["Cr", "4g", 0.1735, 0.6735, 0], ["Co", "2b", 0, 0, 0.5], ["B", "4h", 0.3845, 0.8845, 0.5]], "relaxed_in": "r²SCAN", "starting_structure": "a calculated one from the Alexandria database"}, "ground_state": {"method": "r²SCAN", "program": "our DFT code", "energy_above_hull_meV_per_atom": 25, "magnetic_order": "ferromagnetic"}, "run_times": {"this_property": ["Our DFT code, r²SCAN single point with Bader charges (10 atoms, 980 k-points, spin-polarised): 82 s on 4 vCPUs (AMD EPYC)."]}}